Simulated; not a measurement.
{"formula": "NiRuAl2", "space_group": "P4/mmm", "property": "Mössbauer parameters", "of": {"nucleus": "99Ru"}, "method": {"name": "r²SCAN", "program": "dft", "known_error": "In our tests its isomer shifts missed 11 measured ones by 0.06 mm/s on average, of a range of 1.9."}, "notes": ["The parameters are for atoms at rest. Velocities are for the γ ray of 89.4 keV. The coupling is eQVzz, for the excited level's tabulated quadrupole moment Q of +231 mb (Stone, IAEA, INDC(NDS)-0833, 2021).", "The isomer shift is against Ru metal, from the density at the nucleus by a straight line that is fitted to the measured shifts of 11 sites. Four of those are complex ions, which we calculated in salts of our own choice. We haven't compared this nucleus's calculated couplings with measured ones."], "caution": "The crystal's structure or ground state is in some doubt; see the notes after the results.", "values": {"sites": {"Ru": {"isomer_shift_mm_per_s": -0.41, "quadrupole_coupling_mm_per_s": -0.06, "Vzz_1e21_V_per_m2": -0.74, "asymmetry": 0, "Vzz_axis": "along c"}}}, "structure": {"cell": {"a": 4.074, "c": 3.012}, "sites": [["Ni", "1a", 0, 0, 0], ["Ru", "1c", 0.5, 0.5, 0], ["Al", "2e", 0, 0.5, 0.5]], "relaxed_in": "r²SCAN", "starting_structure": "a calculated one from the Open Quantum Materials Database"}, "ground_state": {"method": "r²SCAN", "program": "dft", "energy_above_hull_meV_per_atom": 0, "magnetic_order": "none"}, "notes_on_the_results": {"notes": ["By Löwdin's projections, Ru's d orbitals hold 7.73 electrons, and dxy + dx²−y² − (dxz + dyz)/2 − dz² is +0.11, with z along the axis of Vzz. These counts move charge from anions to cations, so they compare only between sites with like neighbours, and to about 0.03 electron. A positive imbalance makes Vzz more positive, but uneven p orbitals, which aren't counted, often outweigh it.", "The remaining notes are on the crystal's structure and ground state.", "Learned potentials relaxed some other structures of this formula and put them higher, and DFT didn't calculate them, so one may still be lower."]}, "run_times": {"this_property": ["r²SCAN single point with electric field gradients (4 atoms, 19,600 k-points): 14 s on 16 vCPUs (AMD EPYC).", "r²SCAN single point with electric field gradients (4 atoms, 7,448 k-points): 20 s on 4 vCPUs (AMD EPYC).", "r²SCAN single point (4 atoms, 4,312 k-points): 14 s on 4 vCPUs (AMD EPYC).", "Together these used 6.0 vCPU-minutes."]}}